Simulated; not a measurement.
{"formula": "Hf2Co3", "space_group": "Cmce", "property": "relaxed structure and formation energy", "method": {"name": "r²SCAN", "program": "dft", "known_error": "On magnetic metals in our tests, it missed measured formation enthalpies by 0.08 eV per atom and volumes by 2% on average. Its competing phases and elements may have used any of our builds. Put on one zero, their energies agreed within 0.13 meV per atom in nine of ten, but about one magnetic run in fifty ended in another state."}, "notes": ["A learned potential took the relaxation's first steps, and DFT finished it. No distortion of lower symmetry was looked for, except any that an order of spins or orbitals brings, so the crystal may be unstable against one.", "The values with spin–orbit coupling rest on a further run, with no atom moved and the spins started along c. All the others leave it out.", "The hull is built from a list of measured and predicted phases of these elements, in the same method. Most of those were relaxed by a learned potential and then loosely by DFT, which in a few left the potential's cell as it was.", "In our tests the cohesive energies of 22 transition metals missed by 0.4 eV per atom on average, and a compound carries its elements' errors in proportion.", "The states at the Fermi level are averaged over about 0.1 eV.", "A label such as Co1 counts that element's sites, in the structure's order.", "The formation energy is relative to hcp Hf and ferromagnetic fcc Co (lower in r²SCAN than its usual form).", "Our list of phases has no other structure of this formula, so none was compared.", "r²SCAN puts the magnetic metals Cr, Fe and Co too low in energy beside many of their compounds, so one that has been made can seem unstable, most of all where that element is among its competing phases. In our tests, the formation energies of CoSb, Co₂P, Zr₂Co, HfCo₂, FeGe, FeSi and Cr₃Si lay about 0.1 to 0.2 eV per atom above measured ones, but those of Pt's alloys with Cr or Fe (CrPt₃, FePt, FePt₃ and Fe₃Pt) lay about as far below.", "r²SCAN can give a metal moments that are too large, or that the real one lacks, and can choose the wrong order."], "structure": {"cell": {"a": 5.082, "b": 8.711, "c": 6.721}, "sites": [["Hf", "8f", 0, 0.162, 0.4035], ["Co", "4a", 0, 0, 0], ["Co", "8e", 0.25, 0.3945, 0.25]], "relaxed_in": "r²SCAN", "before_relaxation": {"source": "a calculated one from the Alexandria database", "space_group": "Cmce", "cell": {"a": 5.035, "b": 8.626, "c": 6.833}, "sites": [["Hf", "8f", 0, 0.1607, 0.4028], ["Co", "4a", 0, 0, 0], ["Co", "8e", 0.25, 0.3953, 0.25]]}}, "values": {"formation_energy_eV_per_atom": -0.221, "energy_above_hull_meV_per_atom": 123, "cohesive_energy_eV_per_atom": 5.6, "band_gap_eV": 0.0, "states_at_fermi_level_per_eV_per_atom": 0.74, "unenhanced_sommerfeld_coefficient_mJ_per_K2_per_mol_of_atoms": 1.75, "density_g_per_cm3": 11.92, "volume_Å3_per_atom": 14.88, "magnetic_order": "antiferromagnetic", "kind_of_order_is_decided_in_this_method": true, "net_moment_μB_per_formula_unit": 0.0, "formation_energy_with_spin_orbit_eV_per_atom": -0.227, "band_gap_with_spin_orbit_eV": 0.0, "states_at_fermi_level_with_spin_orbit_per_eV_per_atom": 0.75, "dimensions_of_bonding": 3, "is_polar": false, "nearest_neighbours_Å": {"Co–Co": 2.3, "Hf–Co": 2.6}, "neighbours": {"Hf": "10 Co at 2.60 to 3.06 Å and 5 Hf (1 at 3.11, 2 at 3.24 and 2 at 3.27 Å)", "Co1": "4 Co at 2.30 Å and 8 Hf (4 at 2.98, 2 at 3.01 and 2 at 3.06 Å) [icosahedron]", "Co2": "4 Co (2 at 2.30 and 2 at 2.54 Å) and 6 Hf (2 at 2.60, 2 at 2.70 and 2 at 2.85 Å)"}, "lowest_mixture_of_other_formulas": [{"formula": "HfCo", "space_group": "Pm-3m", "share_of_atoms": 0.659, "formation_energy_eV_per_atom": -0.412, "structure_is_from": "the Materials Project"}, {"formula": "Hf6Co23", "space_group": "Fm-3m", "share_of_atoms": 0.341, "formation_energy_eV_per_atom": -0.211, "structure_is_from": "the Materials Project"}], "energy_above_that_mixture_meV_per_atom": 123}, "run_times": {"relaxation_and_ground_state": ["The learned potential PET-OMat, first guess at the structure, which DFT may not use (10 atoms): 29 s on 4 vCPUs (AMD EPYC).", "r²SCAN single point, 7 runs (10 atoms): from 15 s (320 k-points, light settings) to 78 s (320 k-points, spin-polarised, light settings) on 4 vCPUs (Intel Xeon), summing to 5.6 min.", "r²SCAN single point, 17 runs (spin-polarised): from 9 s (10 atoms, 320 k-points, light settings) to 86 s (20 atoms, 160 k-points, light settings) on 16 vCPUs, summing to 9.8 min.", "r²SCAN relaxation, 3 runs (spin-polarised, 7 steps): from 41 s (10 atoms, 240 k-points) to 85 s (10 atoms, 288 k-points) on 16 vCPUs (Intel Xeon), summing to 3.1 min.", "r²SCAN single point (10 atoms, 320 k-points, spin-polarised, light settings): 82 s on 16 vCPUs (AMD EPYC).", "r²SCAN single point with band energies (20 atoms, 288 k-points, bands at 162 k-points, spin-polarised): 2.7 min on 16 vCPUs (Intel Xeon).", "r²SCAN single point with density of states (20 atoms, 90 k-points, 720-point k-mesh for the density of states, spin-polarised): 31 s on 16 vCPUs (AMD EPYC).", "r²SCAN+SOC single point with density of states (20 atoms, 90 k-points, 720-point k-mesh for the density of states): 3.1 min on 16 vCPUs (AMD EPYC).", "Together these used 5.9 vCPU-hours."]}}